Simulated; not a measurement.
{"formula": "TiAl", "space_group": "I4_1/amd", "property": "optical response and colour of a metal", "method": {"name": "r²SCAN", "program": "dft", "known_error": "In our tests on 21 metals, its reflectance near 633 nm missed the measured one by 4 percentage points in the median, but by 19 to 28 in copper, TiN and AuAl₂, and in an earlier test by 38 in VN."}, "notes": ["The spectrum is that of independent particles, without local fields or spin–orbit coupling. The free electrons' damping isn't calculated, but taken as 0.1 eV. The transitions between bands are smeared by 0.1 eV, and their lifetimes, which would smooth peaks and dips, are left out.", "A reflectance is a flat surface's at normal incidence, and the colour is that of its mirror reflection in daylight. They and ε are means over polarisations. The film is free-standing and has that mean ε, and the sunlight is AM1.5G. The sphere is far smaller than the wavelength, and a value for a range is a mean over photon energy.", "The lowest plasmon is taken as the first energy at which ε₁ rises through zero with an ε₂ under 2, or under 5 if that zero is sharp. The strongest peak of energy loss can lie far higher. Over 8 eV ε₁ often grazes zero, so the plasmon can be many eV wide, and another zero could have counted. Its energy hasn't been tested against measurement."], "caution": "The crystal's structure or ground state is in some doubt; see the notes after the results.", "structure": {"origin_choice": 2, "cell": {"a": 3.842, "c": 8.79}, "sites": [["Ti", "4a", 0, 0.75, 0.125], ["Al", "4b", 0, 0.25, 0.375]], "relaxed_in": "r²SCAN", "starting_structure": "a calculated one from the Alexandria database"}, "values": {"unscreened_plasma_energy_of_free_electrons_eV": 2.95, "least_unscreened_plasma_energy_over_polarisations_eV": 2.86, "polarisation_of_plasmon_and_onset": "none, as they are those of the mean ε", "lowest_plasmon_eV": 16.56, "interband_onset_eV": null, "reflectance_percent": {"450 nm": 51, "550 nm": 55, "633 nm": 55, "650 nm": 55}, "permittivity_at_633_nm": {"ε1": 2.8, "ε2": 22}, "interband_ε2": {"0.5 eV": 46, "0.75 eV": 42, "1 eV": 39, "1.25 eV": 30, "1.5 eV": 25, "2 eV": 22, "3 eV": 13, "5 eV": 8.5}, "colour_CIELAB": {"L*": 79, "a*": -3, "b*": 3, "C*": 5}, "sunlight_absorbed_by_an_opaque_piece_percent": 43, "daylight_through_a_10_nm_film_percent": 21, "width_of_hyperbolic_range_eV": 0.0, "absorption_of_a_small_sphere_in_water_um2_per_um3": {"400 to 700 nm": 16, "700 to 1350 nm": 4.9}, "mean_interband_ε2_from_800_to_2500_nm": 36}, "ground_state": {"method": "r²SCAN", "program": "dft", "energy_above_hull_meV_per_atom": 43, "magnetic_order": "none"}, "notes_on_the_results": {"notes": ["The free electrons' plasma energy is 2.95 eV (2.9 across c and 3.1 along c). The mean ε₁ first rises through zero at 0.48 eV, but with an ε₂ of 53 that is too damped to count as a plasmon. The lowest zero that is sharp, or has little loss, is the plasmon at 16.56 eV. By axis, the lowest plasmons are: none under 8 eV (a zero at 0.48 eV is too damped) across c and 4.00 eV (a zero at 0.49 eV is too damped) along c.", "Up to 8 eV, the mean ε₂ of the transitions between bands has a local peak of 14 at 5.6 eV. It is already over 1 at 0.3 eV, the lowest energy that is looked at, so no onset is given. A clear window, in which it stays under 1 just above the plasmon, is looked for only where the plasmon lies under 5 eV.", "At 633 nm, by axis, ε is 6.4 + 24i across c and −4.4 + 19i along c. Depending on the polarisation, it reflects 53% across c and 58% along c, a contrast of 5 points.", "Between 0.5 and 5 eV, a small sphere of it in water absorbs with its most prominent peak at 3.92 eV, where its cross-section for each volume is 53 μm² per μm³ and ε is −0.87 + 4.4i. The sphere's plasmon needs ε₁ near −3.5 and a small ε₂.", "From 1.01 eV to 2.39 eV, ε₁ is negative for one polarisation and positive for another, and that is the widest of several such stretches. But to count as hyperbolic it has to be larger in size than ε₂ in both, and no such range is 0.05 eV wide. Within that stretch it comes nearest at 1.84 eV, where ε is 7.6 + 23i across c and −5.6 + 21i along c.", "The remaining notes are on the crystal's structure and ground state.", "The crystal lies 43 meV per atom above another structure of this formula, one from the Materials Project in space group P4/mmm."]}, "run_times": {"this_property": ["r²SCAN single point with independent-particle optics (4 atoms, 972 k-points, 486-point k-mesh for the optics, 47 bands, k·p interpolation between the k-points): 29 s on 4 vCPUs (AMD EPYC)."]}}